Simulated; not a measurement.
{"formula": "AgHgPS4", "space_group": "Pc", "property": "surface energy and band edges", "of": {"face": "(1 0 -1)", "terminations": ["half a plane of S, with 2 S at 0.36 Å beneath it as cut", "half a plane of S, with S at 0.20 Å and AgHgP at 2.20 Å beneath it as cut"]}, "method": {"name": "r²SCAN on a slab, with HSE06 for the band edges that are marked so", "program": "dft", "known_error": "In our tests on ten faces, ionisation energies were on average 0.4 eV off in HSE06 and 0.8 in r²SCAN, and up to 1.1 and 1.7 too low (MgO), and seven faces' affinities 0.3 and 0.4 eV off on average, and up to 0.9 and 1.2; the surface energy is untested."}, "notes": ["The band edges are the crystal's own, and leave out the face's states in the gap, which either side may hold.", "The cut leaves half of one plane on each side, and a face that ends in a whole plane can have very different values.", "The cut breaks 5.1 Ag–S (2.56 to 2.60 Å), 5.1 Hg–S (2.57 to 2.64 Å) and 1.0 P–S (2.05 Å) bonds per nm², for the two new faces together.", "The slab's two sides differ, so its energy and stress are their means, and any pair of numbers is in the order of the terminations.", "The slab is bare and stoichiometric. A learned potential (PET-OMat) chose its cut and starting positions, from which r²SCAN relaxed it, with its middle held. A reconstruction may have been missed.", "The values leave out spin–orbit coupling.", "The remaining notes are on the crystal's structure and ground state.", "r²SCAN puts Cu's and Ag's filled d levels too high, so such a compound's gap is typically 0.6 to 1.1 eV too narrow, and can close."], "caution": "Some of these results are doubtful; see the notes after them.", "structure": {"cell": {"a": 6.32, "b": 6.486, "c": 9.835, "beta": 129.13}, "sites": [["Ag", "2a", 0, 0.1379, 0], ["Hg", "2a", 0.2457, 0.3156, 0.745], ["P", "2a", 0.49, 0.1839, 0.4963], ["S", "2a", 0.1302, 0.3091, 0.2832], ["S", "2a", 0.4294, 0.1193, 0.0261], ["S", "2a", 0.6225, 0.3478, 0.7172], ["S", "2a", 0.7762, 0.2148, 0.4602]], "relaxed_in": "r²SCAN", "starting_structure": "a calculated one from the Open Quantum Materials Database", "slab": {"atoms": 84, "thickness_A": 19.0, "surface_cell": {"a": 7.63, "b": 12.97, "gamma": 90.0}}}, "values": {"mean_surface_energy_J_per_m2": 0.4, "ionisation_energy_eV": [5.96, 6.67], "electron_affinity_eV": [4.11, 4.82], "ionisation_energy_hse06_eV": [6.37, 7.17], "electron_affinity_hse06_eV": [3.84, 4.64], "filled_surface_states_above_valence_top_eV": 0.83, "mean_tensile_surface_stress_averaged_over_directions_N_per_m": 0.4, "outer_atoms_move_out_from_slab_middle_A": [{"S": -0.11}, {"S": 0.21}]}, "ground_state": {"method": "r²SCAN", "program": "dft", "energy_above_hull_meV_per_atom": 0, "magnetic_order": "none"}, "notes_on_the_results": {"notes": ["Relaxing forms new S–S bonds of 2.04 Å.", "It moves S atoms by up to 2.5 Å, so the values are of a face that has rearranged, and may no longer end as it was cut.", "Another cut of this face gives 0.3 J/m², as the mean of its two sides."]}, "run_times": {"this_property": ["The learned potential PET-OMat, first guess at the structure, which DFT may not use (14 atoms): 12 s on 4 vCPUs (AMD EPYC).", "The learned potential PET-OMat, screening and relaxations of candidate slabs, 3 runs (at most 128 atoms): from 1.7 min (1 face) to 10 min (13 faces) on 16 vCPUs, summing to 15 min.", "r²SCAN relaxation in a fixed cell, 8 runs (cell with vacuum): from 24 s (28 atoms, 9 k-points, 6 steps) to 2.2 min (84 atoms, 6 k-points, 9 steps) on 16 vCPUs, summing to 7.7 min.", "r²SCAN single point, 6 runs: from 12 s (28 atoms, 4 k-points, cell with vacuum) to 31 s (28 atoms, 12 k-points, cell with vacuum) on 4 vCPUs (AMD EPYC), summing to 1.9 min.", "r²SCAN single point, 16 runs: from 13 s (28 atoms, 36 k-points) to 5.0 min (84 atoms, 40 k-points, cell with vacuum) on 16 vCPUs, summing to 15 min.", "r²SCAN single point with band energies, 4 runs (cell with vacuum): from 40 s (42 atoms, 12 k-points, bands at 20 k-points) to 3.5 min (84 atoms, 12 k-points, bands at 17 k-points) on 16 vCPUs, summing to 7.2 min.", "r²SCAN single point with band energies, 2 runs (14 atoms, bands at 1 k-point): 9 s (24 k-points) and 10 s (36 k-points) on 4 vCPUs (AMD EPYC).", "HSE06 single point with band energies (14 atoms, 36 k-points, bands at 3 k-points): 24 s on 16 vCPUs (AMD EPYC).", "HSE06 single point, 4 runs (cell with vacuum): from 30 s (28 atoms, 4 k-points) to 4.3 min (56 atoms, 6 k-points) on 16 vCPUs, summing to 7.3 min.", "Together these used 14 vCPU-hours.", "These runs were for 4 cuts of its faces together."]}}